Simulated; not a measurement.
{"formula": "Hg(SeH)Br", "space_group": "Cm", "property": "band gap", "method": {"name": "HSE06, without phonons or spin–orbit coupling, but for the values that name the coupling", "program": "dft", "known_error": "In our tests on 150 semiconductors to which it gave 1 to 4 eV, HSE06 missed the measured gap by 0.3 eV on average, and was up to about 1 eV too narrow in ionic ones."}, "notes": ["The change that spin–orbit coupling makes to the gap is from HSE06 made self-consistent with it.", "Coordinates of k are in the reciprocal axes of the conventional cell."], "values": {"band_gap_eV": 2.1, "gap_type": "indirect", "valence_top_at": "zone-boundary point k = (1, 0, −1)", "conduction_bottom_at": "Γ", "least_direct_gap_eV": 2.16, "least_direct_gap_at": "Γ", "band_gap_with_spin_orbit_eV": 2.09, "gap_type_with_spin_orbit": "indirect, but nearly direct", "least_direct_gap_with_spin_orbit_eV": 2.11}, "structure": {"cell": {"a": 7.767, "b": 4.181, "c": 7.368, "beta": 123.69}, "sites": [["Hg", "2a", 0, 0, 0], ["H", "2a", 0.3022, 0, 0.607], ["Se", "2a", 0.2733, 0, 0.7905], ["Br", "2a", 0.3781, 0, 0.3236]], "relaxed_in": "r²SCAN+rVV10", "starting_structure": "a calculated one from the Alexandria database"}, "ground_state": {"method": "r²SCAN+rVV10", "program": "dft", "energy_above_hull_meV_per_atom": 72, "band_gap_eV": 1.47, "band_gap_with_spin_orbit_eV": 1.46, "magnetic_order": "none"}, "run_times": {"this_property": ["HSE06 single point with band energies (4 atoms, 189 k-points, bands at 3 k-points): 16 s on 16 vCPUs (Intel Xeon).", "HSE06 single point (4 atoms, 48 k-points): 8 s on 16 vCPUs (Intel Xeon).", "HSE06+SOC single point (4 atoms, 48 k-points): 27 s on 16 vCPUs (Intel Xeon).", "Together these used 14 vCPU-minutes."]}}